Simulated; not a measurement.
{"step": "CH2C(O)CHC(CH)O* + O* → CH2C(O)CHC(C)O* + OH*", "face": "Co(0001)", "about": "Part of a network of reactions for the thermal atomic layer deposition of Co on itself. The slab was cut from the crystal at rev-vdW-DF2's lattice (a = 2.478, c = 4.003 Å), and is 6.0 Å thick, with its lowest 50% of atoms held. It's a magnet in rev-vdW-DF2, with up to 1.7 μB on an atom, and the learned potentials that proposed its structures take no spin. In rev-vdW-DF2's tests of this slab with Cl, CO and an adatom, a finer k-mesh than the energies' moved an energy of adsorption by up to 0.02 eV (1.2%), a wider cell (where the site was the same) by 0.01 eV (0.7%), and more held layers by 0.02 eV (0.9%), where the percentages are of those energies' mean size. r²SCAN+rVV10 makes the clean slab a stronger magnet than rev-vdW-DF2 does (1.80 μB an atom against 1.67), and can stand apart on it: counted from CH₄ and H₂, it puts a C atom 0.67 eV higher, against at most 0.13 on the pure metals without spin.", "method": "Plane-wave PAW DFT in our DFT code. rev-vdW-DF2 made the structures and vibrations, from starts that learned potentials proposed, and r²SCAN+rVV10, optB88-vdW and RPBE are single points on those structures. optB88-vdW is close kin to rev-vdW-DF2, so their agreement shows little, and RPBE has no dispersion, so it binds large fragments too weakly. A star marks what is adsorbed. Each fragment is alone in its cell on a clean face, where a film that grows is crowded and rough. Energies are electronic, with no zero-point energy unless they say so. The slab is Co64, with its lowest 32 atoms held, in a cell of 0.85 nm² by 22.5 Å, with a dipole correction. Its k-mesh is 2×2 shifted for structures and 3×3 shifted for energies, which are extrapolated from a Gaussian smearing of 0.2 eV. Each energy had a search for lower electronic states. rev-vdW-DF2's also tested for a magnet, and the other methods have spin only where it found one. Wavenumbers are with the slab held still, so by the reduced mass the stretch of a bond to one of its atoms is too low, by up to about half where that atom is much the lighter. Reactants and products are each at their lowest found, and apart, from runs that aren't among those timed here. Atoms count as bonded within 1.22 times the sum of their covalent radii plus 0.1 Å, and hollows of different stacking aren't told apart.", "search": "The learned potential PET-MAD began 18 scans and 40 guesses with the bonds half made, and refined the lowest, which it also tried at 24 other places. Another learned potential climbed from 32 copies of the lowest tops. DFT tried 3 of the lowest paths, and a lower one may exist. Moves between sites and conformers are taken to be faster than the step. One calculator jumped between all these structures, which is the likely cause of any warning on its trajectory's energy.", "known_errors": ["Against 15 barriers of small molecules on Ru, Rh, Ir and NiAl, derived from measurements (three are those of functionals that match molecular beams, one of them RPBE), the mean absolute error was 0.41 eV (46% of the mean size) in rev-vdW-DF2, 0.50 (55%) in r²SCAN+rVV10, 0.35 (39%) in optB88-vdW and 0.16 (18%) in RPBE. On average rev-vdW-DF2 put the 7 from the gas 0.56 eV (77%) too low, the 5 splittings on the surface 0.29 eV (31%) too low and the 3 recombinations 0.28 eV (22%) too high. In rev-vdW-DF2, 29 differences between them of over 0.2 eV (0.87 on average) were 58% off, and 86% had the right sign. So rev-vdW-DF2 missed our pass mark (0.2 eV and 25%, with differences under 50% off and 85% right in sign). RPBE met it. Trends between faces are barely tested. No measured case had a halogen, a precursor or a large ligand, or was on Mo or a silicide.", "A random 162 steps were searched again on PET-MAD alone, about three times as hard and from another seed. In rev-vdW-DF2 its top was over 0.1 eV lower (about 14% of a typical barrier) in 24, and that much higher in 11. Only 10 of the lower ones were converged saddles that lead to the products, and those were at most 0.5 eV lower.", "As a test of the program alone, VASP made r²SCAN+rVV10 single points on the same structures for 1099 steps of smaller fragments without spin. Its barriers differed from our DFT code's by a mean 0.004 eV (0.6% of their mean size), and by at most 0.03."], "outcome": "The top is a saddle that was converged on DFT's forces, with a negative curvature along its mode. DFT relaxations from its two sides gave the structures before and after it. Those could stop at 0.05 eV/Å, so either may be a shelf and no true minimum.", "top_above_the_reactants_eV": {"rev-vdW-DF2": 1.44, "r²SCAN+rVV10": 1.43, "optB88-vdW": 1.5, "RPBE": 1.48, "range": "0.07 eV, 5% of their mean size (0.07 eV without RPBE)"}, "reaction_energy_eV": {"rev-vdW-DF2": 0.38, "r²SCAN+rVV10": 0.37, "optB88-vdW": 0.41, "RPBE": 0.39, "range": "0.04 eV, 10% of their mean size (0.04 eV without RPBE)", "signs": "agree"}, "rates": {"about": "By transition-state theory, at kT/h over the highest in free energy of the top and the two sides, with no tunnelling, diffusion or count of equivalent paths. Where two fragments meet, a constant is per site, and is to be multiplied by both coverages. The adsorbate's atoms vibrate harmonically on a rigid slab, with imaginary modes and those under 50 cm⁻¹ raised to that, which understates the entropy of what is loosely bound.", "°C": [200, 300, 400], "forward": {"rev-vdW-DF2_zero_point_change_to_the_top_eV": -0.12, "rev-vdW-DF2_prefactor_over_the_top_at_300_°C_per_s": "9.0e+12", "log10_rate_constant_per_s": {"rev-vdW-DF2": [-1.2, 1.3, 3.1], "r²SCAN+rVV10": [-1.1, 1.4, 3.2], "optB88-vdW": [-1.9, 0.8, 2.6], "RPBE": [-1.6, 0.9, 2.8], "range": [0.8, 0.6, 0.6], "range_without_RPBE": [0.8, 0.6, 0.6]}}, "backward": {"rev-vdW-DF2_zero_point_change_to_the_top_eV": -0.12, "rev-vdW-DF2_prefactor_over_the_top_at_300_°C_per_s": "5.0e+12", "log10_rate_constant_per_s": {"rev-vdW-DF2": [2.7, 4.5, 5.7], "r²SCAN+rVV10": [2.7, 4.5, 5.7], "optB88-vdW": [2.3, 4.1, 5.4], "RPBE": [2.4, 4.2, 5.5], "range": [0.4, 0.4, 0.3], "range_without_RPBE": [0.4, 0.4, 0.3]}}}, "in_rev-vdW-DF2": {"apart": {"CH2C(O)CHC(CH)O*": "C to 3 Co; C to 1 Co (×3); O to 2 Co (×2); C to 2 Co", "O*": "O to 3 Co", "CH2C(O)CHC(C)O*": "C to 3 Co; C to 1 Co (×3); O to 1 Co; C to 2 Co; O to 2 Co", "OH*": "O to 3 Co"}, "along_the_path": {"before": {"eV_against_the_top_on_the_structures_mesh": -1.24, "parting_C1–H2_Å": 1.11, "forming_H2–O12_Å": 2.59, "bonded": "C to 3 Co; C to 1 Co (×3); O to 2 Co (×2); C to 2 Co; O to 3 Co"}, "top": {"eV_against_the_top_on_the_structures_mesh": 0.0, "parting_C1–H2_Å": 1.52, "forming_H2–O12_Å": 1.29, "bonded": "C to 3 Co; H to 1 Co; C to 1 Co (×3); O to 2 Co (×2); C to 2 Co; O to 3 Co"}, "after": {"eV_against_the_top_on_the_structures_mesh": -0.84, "parting_C1–H2_Å": 3.31, "forming_H2–O12_Å": 0.97, "bonded": "C to 3 Co; C to 1 Co (×3); O to 2 Co (×2); C to 2 Co; O to 3 Co"}}, "at_the_top": {"bonds_to_the_slab_Å": {"C1–Co(s)": [1.9, 1.96, 2.01], "H2–Co(s)": [1.74], "C3–Co(s)": [1.98], "O4–Co(s)": [1.98, 2.2], "C5–Co(s)": [2.33], "C7–Co(s)": [2.0], "C8–Co(s)": [2.17, 2.23], "O11–Co(s)": [2.03, 2.07], "O12–Co(s)": [1.92, 1.95, 2.06]}, "own_bonds_Å": {"C1–C3": 1.47, "C3–O4": 1.35, "C3–C5": 1.45, "C5–C7": 1.44, "C7–C8": 1.46, "C7–O11": 1.35}, "bader_charge_e": -2.47, "bader_charges_e": {"C1": -0.58, "C3": 0.51, "O4": -1.03, "C5": -0.11, "C7": 0.51, "C8": -0.25, "O11": -1.06, "O12": -0.99}, "work_function_eV": {"clean": 5.21, "with_it": 4.94}, "d_band_centre_of_the_bonded_atoms_when_clean_eV": -1.39, "moment_of_the_cell_μB": {"clean": 106.89, "with_it": 105.37}, "largest_move_of_a_slab_atom_Å": 0.23, "wavenumbers_cm-1": "1634i 151 168 212 259 264 295 302 315 344 357 406 430 455 506 580 595 619 678 694 818 853 900 926 976 996 1097 1188 1213 1278 1357 1394 1452 2848 3012 3076", "structure_Å": "C1 0.00 0.00 1.30; H2 -0.49 1.39 1.68; C3 -1.05 -0.90 1.78; O4 -0.87 -2.25 1.73; C5 -2.38 -0.38 2.02; H6 -2.44 0.65 2.40; C7 -3.64 -1.08 1.93; C8 -4.85 -0.27 1.86; H9 -4.81 0.70 2.37; H10 -5.78 -0.82 2.11; O11 -3.72 -2.41 1.70; O12 -1.23 2.39 1.37; Co(s) -1.21 -0.49 -0.16; Co(s) 1.35 -0.53 0.07; Co(s) 0.16 1.59 0.09; Co(s) 0.13 -2.68 0.08; Co(s) -2.35 -2.77 0.19; Co(s) -3.65 -0.37 0.06; Co(s) -6.11 -0.51 0.04; Co(s) -4.85 -2.71 0.05; Co(s) -2.43 1.69 0.01; Co(s) -1.12 3.81 0.08"}}, "doubts": ["Some of these results are doubtful; see the notes after them."], "notes_on_the_results": {"doubts": ["CH2C(O)CHC(CH)O* changes the cell's moment by -1.7 μB in rev-vdW-DF2, but by +0.5 in r²SCAN+rVV10, so their magnetic states may differ.", "CH2C(O)CHC(C)O* changes the cell's moment by -2.6 μB in rev-vdW-DF2, but by -0.3 in r²SCAN+rVV10, so their magnetic states may differ.", "The top changes the cell's moment by -1.5 μB in rev-vdW-DF2, but by +0.8 in r²SCAN+rVV10, so their magnetic states may differ."]}, "run_times": ["a search for a fragment's poses with the learned potential PET-MAD (75 atoms): 540 s on 16 vCPUs (Intel Xeon).", "a search for a step's saddles with the learned potential PET-MAD (76 atoms): 1,469 s on 16 vCPUs (AMD EPYC).", "rev-vdW-DF2 search for a saddle and its ends in our DFT code, with the learned potential PET-MAD choosing the steps, 2 runs (76 atoms): 738 to 858 s each on 16 vCPUs (AMD EPYC, Intel Xeon).", "rev-vdW-DF2 relaxation of a slab in our DFT code (64 atoms): 82 s on 16 vCPUs (Intel Xeon).", "rev-vdW-DF2 single point on a slab in our DFT code, with a search for lower electronic states, 3 runs (64 to 76 atoms): 138 to 423 s each on 16 vCPUs (Intel Xeon).", "r²SCAN+rVV10 single point on a slab in our DFT code, with a search for lower electronic states, 2 runs (64 to 76 atoms): 241 to 443 s each on 16 vCPUs (AMD EPYC, Intel Xeon).", "optB88-vdW single point on a slab in our DFT code, with a search for lower electronic states, 2 runs (64 to 76 atoms): 277 to 332 s each on 16 vCPUs (AMD EPYC, Intel Xeon).", "RPBE single point on a slab in our DFT code, with a search for lower electronic states, 2 runs (64 to 76 atoms): 124 to 131 s each on 16 vCPUs (AMD EPYC).", "searches for saddles and their ends with a learned potential, and not DFT (76 atoms): 14 s on one shared H100.", "rev-vdW-DF2 force constants of an adsorbate by finite differences in our DFT code, 2 runs (76 atoms): 794 to 814 s each on 16 vCPUs (AMD EPYC)."]}